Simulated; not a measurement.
{"property": "core-level binding energies and their shifts (XPS)", "surface": "bare Cu(111)", "species": "ZrI4 (zirconium tetraiodide), adsorbed whole. Its Zr is bonded to 3 Cu of the surface; 2 of its I are each bonded to 1 Cu of the surface; 2 of its I are each bonded to 3 Cu of the surface.", "structure_from": "r²SCAN+rVV10 in our DFT code relaxed it, after a search with a learned potential. It's the lowest structure found in which the adsorbate stays whole, and its reactions, which may lead lower, weren't searched for. In that functional it lies at -3.08 eV from the clean slab and the free adsorbate.", "series": ["Core levels after adsorption of compounds of Zr on bare Cu(111), changing the ligands", "Core levels after adsorption of the compounds MI4 on bare Cu(111), changing the central atom M", "Core levels after adsorption of ZrI4 on the metals, nitrides and oxides that meet in selective deposition, changing the surface"], "slab": "The slab was cut from the bulk crystal, with 4 atomic layers. The lowest 2 are held at the bulk's places. Here its cell has 64 Cu, Zr and 4 I in all, on 0.88 nm², which makes 1.14 of the added species per nm².", "definition": "A binding energy is the energy that takes one electron out of that atom's core shell, with the other electrons relaxed and the nuclei held, as in the main line of an X-ray photoelectron spectrum (XPS). It counts from the Fermi level. For a shift from a gas, the clean face's work function is added. A shift is this line less the other, so that a positive one is a higher binding energy. Its initial-state part is the change in the depth of the shell's Kohn–Sham level without a hole, and its final-state part is the rest, which is negative where the hole is better screened. Satellites, multiplets and vibrations are left out.", "method": "Plane-wave PAW DFT in VASP 6.6.1, in r²SCAN, RPBE and PBEsol, all on that one structure, with a cutoff of 450 eV, real-space projectors, Gaussian smearing of 0.15 eV, a shifted 4×4 mesh, and the Coulomb kernel cut off across the vacuum. The PAW files are Cu, Zr_sv and I. Each energy is the difference of two self-consistent total energies, with and without the hole (ΔSCF). The hole is spherical and has no spin, and the rest of the core is frozen. The runs have no spin. The electron goes to the Fermi level. Our own classical correction, for a charge and its mirror image with the calculated dipole, takes out the repulsion of the hole's periodic images. Charges are Bader's, from critic2, and count the hole's own. They're only a rough guide to a shift, since a hole makes its atom's basin swell, and the border between two atoms of one element moves easily. So a species' gain of Bader electrons overstates what the hole draws from the slab, most of all where its atom is bonded to the surface. A bond here is a distance within about 0.4 Å of the sum of two covalent radii.", "scale": "The calculation gives only differences, so each functional is made to match one measured line of each element, which no shift depends on: Zr 3d5/2 at 178.8 eV from the Fermi level in zirconium (as given by the X-Ray Data Booklet); I 3d5/2 at 627.56 eV in HI gas (as given by Beach, 1985); Cu 2p3/2 at 932.7 eV from the Fermi level in copper (as given by the X-Ray Data Booklet).", "known_errors": "Our lab check was on faces of metals, clean and with atoms or small molecules. r²SCAN missed 19 measured shifts of the substrate's own top atoms by 0.07 eV on average, or 20% of their mean size (RPBE by 0.06 eV and PBEsol by 0.06 eV), and by 0.1 at most, and had the right sign in 15 of the 15 of 0.2 eV or more. It missed 34 binding energies by 0.20 eV on average, or 0.05% (RPBE by 0.26 eV and PBEsol by 0.27 eV), and by 0.7 at most. In a change of those from one species or surface to another it missed by 0.29 eV, or 23% of the changes' mean size. That met our own marks. It had no case like this one, with such a species on this sort of substrate, so these values' errors may be larger. A transition metal's own line in a compound is less sure: r²SCAN missed 6 measured shifts of Ti, Cr, Fe and Co between gases by 0.45 eV on average, or 18% (HSE06 by 0.30 eV). The scale of Zr is set in a metallic crystal, and carries over to other materials less well. On such scales r²SCAN's binding energies of gases were off from measurements by -0.1 to +0.1 eV for Sn, -1.2 to -0.3 eV for Ti, -1.1 to -0.3 eV for Cr, +0.3 to +0.4 eV for Fe and +0.2 to +0.9 eV for Co (at most 0.3%), and no other element was tested. A distance between such a line and another element's has that error too, and shifts between like compounds should be surer. On the molecules by which we chose the PAW files, r²SCAN's shifts differed on average from those of all-electron PySCF, whose whole core relaxes, by 0.05 eV for Zr (2%; 4 molecules; 0.05 eV in the final-state part alone), 0.05 eV for I (1%; 3 molecules; 0.32 eV in the final-state part alone) and 0.09 eV for Cu (16%; 3 molecules; 0.10 eV in the final-state part alone). In tests on Al, Cu or Ru, a line moved by 0.02 eV on average and 0.07 at most with the holes twice as far apart, at the same coverage (6 holes, in PBEsol); by 0.01 eV on average and 0.02 at most with a finer k-mesh (6 holes, in PBEsol); by 0.04 eV on average and 0.14 at most with a cutoff of 600 eV and exact projectors (6 holes, in r²SCAN). At the top of a tall species the holes' distance moved one by 0.11 eV. No thicker slab of a metal was tested. No shift of a surface species from a free molecule was checked against measurements, and such a one also has the error of the face's vacuum level. The lines are for this coverage, and include the field of the species in the other cells. In three PBEsol tests outside metals, a quarter of the coverage moved a line by 0.14 to 0.37 eV, or 14 to 27% of the species' change to the vacuum level. A line also depends on its structure: bonds 0.02 Å shorter moved one molecule's Hf 4f by 0.22 eV.", "substrate": {"about": "Its own lines are of a hole in a supercell of 64 atoms of the bulk crystal, at the slab's calculated lattice. The scales' crystals have lattices of their own, so even a pure metal's line can differ a little from the one that sets its scale.", "binding_energy_eV": {"Cu 2p3/2": {"r²SCAN": 932.8, "RPBE": 932.81, "PBEsol": 932.81}}, "clean_face's_work_function_eV": {"r²SCAN": 4.85, "RPBE": 4.61, "PBEsol": 4.92}, "work_function_with_the_species_in_r²SCAN_eV": 4.36}, "lines": [{"line": "Zr 3d5/2", "atom": "Zr1", "which_is": "Zr in ZrI4, bonded to 4 I, and to 3 Cu of the surface", "atoms_like_it_with_itself": 1, "bond_lengths_ang": {"I": [2.87, 2.87, 2.93, 2.94], "surface Cu": [2.4, 3.23, 3.23]}, "height_over_the_clean_face's_outermost_heavy_atom_ang": 2.2, "binding_energy_eV": {"r²SCAN": 180.24, "RPBE": 180.07, "PBEsol": 180.07}, "shifts": [{"from": "free ZrI4's Zr bonded to 4 I", "eV": {"r²SCAN": -2.98, "RPBE": -3.0, "PBEsol": -2.74}, "initial-state_part_in_r²SCAN_eV": -0.29, "final-state_part_in_r²SCAN_eV": -2.69}], "in_r²SCAN": {"bader_charge_without_and_with_the_hole_e": [1.71, 1.25], "species'_gain_of_bader_electrons_with_the_hole": 1.25, "correction_for_the_hole's_images_already_included_eV": 0.0}}, {"line": "I 3d5/2", "atom": "I2", "which_is": "I in ZrI4, bonded to Zr, and to 3 Cu of the surface", "atoms_like_it_with_itself": 2, "bond_lengths_ang": {"Zr": [2.93], "surface Cu": [2.87, 2.89, 2.93]}, "height_over_the_clean_face's_outermost_heavy_atom_ang": 2.5, "binding_energy_eV": {"r²SCAN": 619.81, "RPBE": 619.85, "PBEsol": 619.83}, "shifts": [{"from": "free ZrI4's I bonded to Zr", "eV": {"r²SCAN": -1.56, "RPBE": -1.68, "PBEsol": -1.49}, "initial-state_part_in_r²SCAN_eV": 0.77, "final-state_part_in_r²SCAN_eV": -2.33}], "in_r²SCAN": {"bader_charge_without_and_with_the_hole_e": [-0.45, -0.02], "species'_gain_of_bader_electrons_with_the_hole": 0.73, "correction_for_the_hole's_images_already_included_eV": -0.01}}, {"line": "I 3d5/2", "atom": "I3", "which_is": "I in ZrI4, bonded to Zr, and to Cu of the surface", "atoms_like_it_with_itself": 2, "bond_lengths_ang": {"Zr": [2.87], "surface Cu": [2.7]}, "height_over_the_clean_face's_outermost_heavy_atom_ang": 2.8, "binding_energy_eV": {"r²SCAN": 619.62, "RPBE": 619.67, "PBEsol": 619.65}, "shifts": [{"from": "free ZrI4's I bonded to Zr", "eV": {"r²SCAN": -1.74, "RPBE": -1.86, "PBEsol": -1.67}, "initial-state_part_in_r²SCAN_eV": 0.46, "final-state_part_in_r²SCAN_eV": -2.2}], "in_r²SCAN": {"bader_charge_without_and_with_the_hole_e": [-0.47, -0.01], "species'_gain_of_bader_electrons_with_the_hole": 0.74, "correction_for_the_hole's_images_already_included_eV": -0.01}}, {"line": "Cu 2p3/2", "atom": "Cu4", "which_is": "surface Cu bonded to 9 Cu, and to I and Zr of the species", "atoms_like_it_with_itself": 2, "bond_lengths_ang": {"Cu": "2.51 to 2.62", "species I": [2.7], "species Zr": [3.23]}, "height_over_the_clean_face's_outermost_heavy_atom_ang": 0.1, "binding_energy_eV": {"r²SCAN": 932.76, "RPBE": 932.75, "PBEsol": 932.75}, "shifts": [{"from": "the substrate's own line", "eV": {"r²SCAN": -0.05, "RPBE": -0.06, "PBEsol": -0.06}, "initial-state_part_in_r²SCAN_eV": -0.07, "final-state_part_in_r²SCAN_eV": 0.02}], "in_r²SCAN": {"bader_charge_without_and_with_the_hole_e": [0.03, 0.54], "correction_for_the_hole's_images_already_included_eV": 0.0}}, {"line": "Cu 2p3/2", "atom": "Cu5", "which_is": "surface Cu bonded to 9 Cu, and to I of the species", "atoms_like_it_with_itself": 6, "bond_lengths_ang": {"Cu": "2.51 to 2.58", "species I": [2.89]}, "height_over_the_clean_face's_outermost_heavy_atom_ang": 0.0, "binding_energy_eV": {"r²SCAN": 932.7, "RPBE": 932.69, "PBEsol": 932.69}, "shifts": [{"from": "the substrate's own line", "eV": {"r²SCAN": -0.1, "RPBE": -0.12, "PBEsol": -0.12}, "initial-state_part_in_r²SCAN_eV": -0.25, "final-state_part_in_r²SCAN_eV": 0.15}], "in_r²SCAN": {"bader_charge_without_and_with_the_hole_e": [0.03, 0.54], "correction_for_the_hole's_images_already_included_eV": 0.0}}, {"line": "Cu 2p3/2", "atom": "Cu6", "which_is": "surface Cu bonded to 9 Cu, and to Zr of the species", "atoms_like_it_with_itself": 1, "bond_lengths_ang": {"Cu": "2.36 to 2.54", "species Zr": [2.4]}, "height_over_the_clean_face's_outermost_heavy_atom_ang": -0.3, "binding_energy_eV": {"r²SCAN": 933.32, "RPBE": 933.31, "PBEsol": 933.31}, "shifts": [{"from": "the substrate's own line", "eV": {"r²SCAN": 0.52, "RPBE": 0.5, "PBEsol": 0.5}, "initial-state_part_in_r²SCAN_eV": 0.9, "final-state_part_in_r²SCAN_eV": -0.38}], "in_r²SCAN": {"bader_charge_without_and_with_the_hole_e": [-0.39, 0.06], "correction_for_the_hole's_images_already_included_eV": 0.0}}], "agreement_of_the_functionals": {"shifts_whose_sign_they_agree_on": 5, "shifts_whose_sign_they_disagree_on": 0, "other_shifts_within_0.1_eV_of_zero_in_one_or_more": 1, "their_mean_span": "0.12 eV, or 10% of the shifts' mean size"}, "clean_face's_top_atoms'_binding_energies_in_r²SCAN_eV": ["Cu bonded to 9 Cu, 0.0 Å deep: 932.48", "Cu bonded to 12 Cu, 2.0 Å deep: 932.77"], "structure": {"about": "In Å, with z along the outward normal. The atoms with lines are numbered, and the rest of the species and the slab's nearest atoms follow.", "cell_ang": [[10.07, 0.0, 0.0], [-5.035, 8.721, 0.0], [0.0, 0.0, 19.0]], "atoms": ["Zr1 0.00 0.00 0.00", "I2 -2.50 1.48 0.38", "I3 -1.42 -2.41 0.65", "Cu4 1.24 2.18 -2.04", "Cu5 -2.54 0.02 -2.12", "Cu6 -0.02 0.01 -2.40", "I 1.43 2.41 0.64", "I 2.51 -1.48 0.36", "Cu -1.29 0.75 -4.25", "Cu 0.00 -1.50 -4.23", "Cu 1.29 0.75 -4.23", "Cu -2.50 -1.45 -4.15", "Cu -3.77 0.73 -4.19", "Cu -5.05 0.01 -2.19", "Cu -1.29 2.19 -2.12", "Cu 2.50 0.02 -2.13", "Cu -3.80 -2.17 -2.17", "Cu 3.76 2.20 -2.17", "Cu 2.49 4.38 -2.18", "Cu -1.27 -2.16 -2.04", "Cu -3.82 2.20 -2.14", "Cu -0.02 4.38 -2.17", "Cu 1.24 -2.17 -2.13", "Cu 0.00 2.89 -4.15", "Cu 2.50 2.91 -4.18", "Cu 3.77 -2.18 -2.13", "Cu -7.56 -1.45 -4.19", "Cu -2.52 2.91 -4.19", "Cu -5.04 -1.45 -4.19"]}, "run_times": ["the ground state of a slab in VASP, in PBEsol and then RPBE and then r²SCAN (69 atoms): 2,214 s on 16 vCPUs (AMD EPYC).", "a core hole of a slab in VASP, in PBEsol and then RPBE and then r²SCAN, 6 runs (69 atoms): 1,733 to 4,462 s each on 16 vCPUs (AMD EPYC)."]}